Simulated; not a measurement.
{"formula": "Ba3Au8Zn3", "space_group": "C2/m", "property": "electric field gradients and quadrupole couplings", "method": {"name": "r²SCAN", "program": "dft", "known_error": "These runs use's own PAW data, which differ from the ground state's."}, "notes": ["The gradients are for atoms at rest. Vzz is the tensor's principal value of largest size. A coupling is the size of eQVzz/h, for the isotope's tabulated quadrupole moment Q (Stone, IAEA, INDC(NDS)-0833, 2021). A site's number counts its element's sites in the structure's order.", "Spin–orbit coupling is left out, which can move the gradients at and beside Au. In our tests it moved some heavy elements' by next to nothing, and Bi's in Bi₂Se₃ by over half."], "caution": "Some of these results are doubtful; see the notes after them.", "structure": {"cell": {"a": 17.271, "b": 4.603, "c": 9.506, "beta": 120.33}, "sites": [["Ba", "2a", 0, 0, 0], ["Ba", "4i", 0.2951, 0, 0.333], ["Au", "4i", 0.1065, 0, 0.3864], ["Au", "4i", 0.1383, 0, 0.8468], ["Au", "4i", 0.3602, 0, 0.7578], ["Au", "4i", 0.4819, 0, 0.3006], ["Zn", "2c", 0, 0, 0.5], ["Zn", "4i", 0.3216, 0, 0.9924]], "relaxed_in": "r²SCAN", "starting_structure": "a calculated one from the Alexandria database"}, "values": {"sites": {"Ba1": {"Vzz_1e21_V_per_m2": -4.97, "asymmetry": 0.28, "isotope": "137Ba", "quadrupole_coupling_size_MHz": 28.4, "highest_NQR_line_MHz": 14.4}, "Ba2": {"Vzz_1e21_V_per_m2": -2.46, "asymmetry": 0.01, "isotope": "137Ba", "quadrupole_coupling_size_MHz": 14.0, "highest_NQR_line_MHz": 7.01}, "Au1": {"Vzz_1e21_V_per_m2": 25.2, "asymmetry": 0.18, "Vzz_axis": "at 79° to its shortest bond (to Zn)", "isotope": "197Au", "quadrupole_coupling_size_MHz": 334, "highest_NQR_line_MHz": 168}, "Au2": {"Vzz_1e21_V_per_m2": 28.2, "asymmetry": 0.16, "Vzz_axis": "at 71° to its shortest bond (to Zn)", "isotope": "197Au", "quadrupole_coupling_size_MHz": 373, "highest_NQR_line_MHz": 187}, "Au3": {"Vzz_1e21_V_per_m2": 29.3, "asymmetry": 0.84, "Vzz_axis": "at 84° to its shortest bond (to Zn)", "isotope": "197Au", "quadrupole_coupling_size_MHz": 388, "highest_NQR_line_MHz": 215}, "Au4": {"Vzz_1e21_V_per_m2": 13.7, "asymmetry": 0.28, "Vzz_axis": "at 69° to its shortest bond (to Zn)", "isotope": "197Au", "quadrupole_coupling_size_MHz": 181, "highest_NQR_line_MHz": 91.7}, "Zn1": {"Vzz_1e21_V_per_m2": -4.13, "asymmetry": 0.21, "isotope": "67Zn", "quadrupole_coupling_size_MHz": 12.2, "highest_NQR_line_MHz": 3.62}, "Zn2": {"Vzz_1e21_V_per_m2": -1.66, "asymmetry": 0.16, "isotope": "67Zn", "quadrupole_coupling_size_MHz": 4.91, "highest_NQR_line_MHz": 1.47}}}, "ground_state": {"method": "r²SCAN", "program": "dft", "energy_above_hull_meV_per_atom": 65, "magnetic_order": "none"}, "notes_on_the_results": {"notes": ["By Löwdin's projections in the DFT code, Au1's d orbitals hold 9.73 electrons, and dxy + dx²−y² − (dxz + dyz)/2 − dz² is 0.00, with z along the axis of Vzz; Au2's d orbitals hold 9.76 electrons, and dxy + dx²−y² − (dxz + dyz)/2 − dz² is −0.01, with z along the axis of Vzz; Au3's d orbitals hold 9.73 electrons, and dxy + dx²−y² − (dxz + dyz)/2 − dz² is −0.01, with z along the axis of Vzz. These counts move charge from anions to cations, so they compare only between sites with like neighbours, and to about 0.03 electron. A positive imbalance makes Vzz more positive, but uneven p orbitals, which aren't counted, often outweigh it.", "The gradient at Au1, Au2, Au3 and Au4 is less sure than the known error says. Those of linear gold(I) were 11 to 38% too small, and those of square-planar gold(III) up to 1.9 mm/s off, most of all where the measured one is near zero.", "At Ba1, Ba2, Zn1 and Zn2, a coarser mesh of k-points may change the gradient by up to a quarter, or by 0.04 × 10²¹ V/m² where it is small.", "Where the asymmetry is near 1, Vzz's sign and axis say little."]}, "run_times": {"this_property": ["r²SCAN single point with electric field gradients (14 atoms, 675 k-points): 38 s on 16 vCPUs (Intel Xeon).", "r²SCAN single point with electric field gradients on a coarser k-mesh as a check (14 atoms, 288 k-points): 1.7 min on 4 vCPUs (Intel Xeon).", "r²SCAN single point (14 atoms, 288 k-points): 46 s on 16 vCPUs (Intel Xeon).", "Together these used 29 vCPU-minutes."]}}